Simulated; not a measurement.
{"formula": "BaAu10In2", "space_group": "Fmmm", "property": "relaxed structure and formation energy", "method": {"name": "r²SCAN", "program": "dft", "known_error": "On alloys and other crystals with few anions or none in our tests, it missed measured formation enthalpies by 0.05 eV per atom and volumes by 1.5% on average. Its competing phases and elements may have used any of our builds. Put on one zero, their energies agreed within 0.13 meV per atom in nine of ten, but about one magnetic run in fifty ended in another state."}, "notes": ["The values with spin–orbit coupling rest on a further run, with no atom moved. All the others leave it out.", "The hull is built from a list of measured and predicted phases of these elements, in the same method. Most of those were relaxed by a learned potential and then loosely by DFT, which in a few left the potential's cell as it was.", "In our tests the cohesive energies of 22 transition metals missed by 0.4 eV per atom on average, and a compound carries its elements' errors in proportion.", "The states at the Fermi level are averaged over about 0.1 eV.", "A label such as Au1 counts that element's sites, in the structure's order.", "The formation energy is relative to bcc Ba, fcc Au and tetragonal In.", "Our list of phases has no other structure of this formula, so none was compared."], "values": {"formation_energy_eV_per_atom": -0.254, "energy_above_hull_meV_per_atom": 60, "cohesive_energy_eV_per_atom": 3.41, "band_gap_eV": 0.0, "states_at_fermi_level_per_eV_per_atom": 0.25, "unenhanced_sommerfeld_coefficient_mJ_per_K2_per_mol_of_atoms": 0.59, "density_g_per_cm3": 14.49, "volume_Å3_per_atom": 20.6, "magnetic_order": "none", "formation_energy_with_spin_orbit_eV_per_atom": -0.244, "band_gap_with_spin_orbit_eV": 0.0, "states_at_fermi_level_with_spin_orbit_per_eV_per_atom": 0.26, "dimensions_of_bonding": 3, "is_polar": false, "nearest_neighbours_Å": {"Au–Au": 2.77, "Au–In": 2.88, "Ba–Au": 3.35}, "neighbours": {"Ba": "16 Au (4 at 3.35, 4 at 3.45 and 8 at 3.59 Å)", "Au1": "10 Au (4 at 2.79, 2 at 2.88 and 4 at 3.05 Å) and 2 Ba at 3.45 Å [icosahedron]", "Au2": "8 Au at 2.77 to 3.36 Å, 2 In at 2.88 Å and 2 Ba at 3.59 Å [distorted icosahedron]", "Au3": "9 Au at 2.82 to 3.42 Å, 2 In at 2.89 Å and 1 Ba at 3.35 Å", "In": "8 Au (4 at 2.88 and 4 at 2.89 Å) and 2 In at 2.88 Å"}, "shortest_distances_of_other_pairs_Å": {"Ba–In": 3.98}, "lowest_mixture_of_other_formulas": [{"formula": "Ba2Au17", "space_group": "R-3m", "share_of_atoms": 0.626, "formation_energy_eV_per_atom": -0.313, "structure_is_from": "Alexandria"}, {"formula": "AuIn", "space_group": "Cmcm", "share_of_atoms": 0.308, "formation_energy_eV_per_atom": -0.28, "structure_is_from": "our own calculations"}, {"formula": "BaAu5", "space_group": "P6/mmm", "share_of_atoms": 0.066, "formation_energy_eV_per_atom": -0.486, "structure_is_from": "the Materials Project"}], "energy_above_that_mixture_meV_per_atom": 60}, "structure": {"cell": {"a": 5.763, "b": 12.529, "c": 14.835}, "sites": [["Ba", "4a", 0, 0, 0], ["Au", "8e", 0.25, 0.25, 0], ["Au", "16m", 0, 0.1105, 0.3898], ["Au", "16m", 0, 0.1762, 0.1701], ["In", "8d", 0.25, 0, 0.25]], "relaxed_in": "r²SCAN", "before_relaxation": {"source": "a guess, made by putting other elements into a known structure and scaling its cell", "space_group": "Fmmm", "cell": {"a": 5.785, "b": 12.934, "c": 14.988}, "sites": [["Ba", "4a", 0, 0, 0], ["Au", "8e", 0.25, 0.25, 0], ["Au", "16m", 0, 0.113, 0.376], ["Au", "16m", 0, 0.1591, 0.1718], ["In", "8d", 0.25, 0, 0.25]]}}, "notes_on_the_results": {"notes": ["DFT reaches this structure both by itself and after a learned potential has taken the relaxation's first steps. No distortion of lower symmetry was looked for, except any that an order of spins or orbitals brings, so the crystal may be unstable against one.", "No lower state came from starting with parallel spins."]}, "run_times": {"relaxation_and_ground_state": ["The learned potential PET-MAD, first guess at the structure, which DFT may not use (13 atoms): 9 s on 4 vCPUs (AMD EPYC).", "r²SCAN single point, 3 runs (13 atoms): from 20 s to 54 s (both of those: 32 k-points, spin-polarised) on 4 vCPUs (Intel Xeon), summing to 95 s.", "r²SCAN single point, 3 runs (13 atoms): from 9 s (320 k-points) to 27 s (144 k-points, spin-polarised, light settings) on 16 vCPUs, summing to 55 s.", "r²SCAN relaxation, 2 runs (13 atoms, 6 steps): 7 s (75 k-points) and 34 s (160 k-points) on 16 vCPUs.", "r²SCAN single point with band energies (13 atoms, 160 k-points, bands at 160 k-points): 15 s on 16 vCPUs (AMD EPYC).", "r²SCAN single point with density of states (13 atoms, 81 k-points, 648-point k-mesh for the density of states): 10 s on 16 vCPUs (AMD EPYC).", "r²SCAN+SOC single point with density of states (13 atoms, 81 k-points, 648-point k-mesh for the density of states): 2.5 min on 16 vCPUs (Intel Xeon).", "Together these used 79 vCPU-minutes."]}}